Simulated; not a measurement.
{"formula": "CaSb2S4", "space_group": "C2", "property": "relaxed structure and formation energy", "method": {"name": "r²SCAN+rVV10", "program": "dft"}, "notes": ["The values with spin–orbit coupling rest on a further run, with no atom moved. All the others leave it out.", "The hull is built from a list of measured and predicted phases of these elements, in the same method. Most of those were relaxed by a learned potential and then loosely by DFT, which in a few left the potential's cell as it was.", "A label such as Ca1 counts that element's sites, in the structure's order.", "The formation energy is relative to fcc Ca, rhombohedral Sb and orthorhombic S₈.", "Our list of phases has no other structure of this formula, so none was compared.", "The gap in r²SCAN+rVV10 is typically 20 to 30% too narrow, by our tests."], "structure": {"cell": {"a": 12.26, "b": 9.383, "c": 8.591, "beta": 134.21}, "sites": [["Ca", "2a", 0, 0, 0], ["Ca", "2b", 0, 0.1527, 0.5], ["Sb", "4c", 0.0034, 0.4958, 0.7312], ["Sb", "4c", 0.2135, 0.8089, 0.6983], ["S", "4c", 0.0356, 0.8762, 0.7305], ["S", "4c", 0.0602, 0.2479, 0.8652], ["S", "4c", 0.1932, 0.4167, 0.6494], ["S", "4c", 0.193, 0.5497, 0.2411]], "relaxed_in": "r²SCAN+rVV10", "before_relaxation": {"source": "a calculated one from the Alexandria database", "space_group": "P1", "cell": {"a": 7.636, "b": 7.739, "c": 7.884, "alpha": 104.78, "beta": 112.14, "gamma": 109.29}, "sites": [["Ca", "1a", 0, 0, 0], ["Ca", "1a", 0.4937, 0.8378, 0.3351], ["Sb", "1a", 0.2045, 0.8637, 0.6335], ["Sb", "1a", 0.2076, 0.3353, 0.5457], ["Sb", "1a", 0.7451, 0.3356, 0.0851], ["Sb", "1a", 0.7951, 0.4368, 0.6532], ["S", "1a", 0.139, 0.4621, 0.2168], ["S", "1a", 0.2144, 0.7523, 0.9064], ["S", "1a", 0.2319, 0.1863, 0.8197], ["S", "1a", 0.3564, 0.1485, 0.387], ["S", "1a", 0.6456, 0.0399, 0.7719], ["S", "1a", 0.7093, 0.5864, 0.904], ["S", "1a", 0.7627, 0.6535, 0.4685], ["S", "1a", 0.8268, 0.0755, 0.2833]]}}, "values": {"formation_energy_eV_per_atom": -0.869, "energy_above_hull_meV_per_atom": 69, "cohesive_energy_eV_per_atom": 3.74, "band_gap_eV": 1.69, "gap_is_direct": true, "least_direct_gap_eV": 1.69, "density_g_per_cm3": 3.86, "volume_Å3_per_atom": 25.3, "magnetic_order": "none", "formation_energy_with_spin_orbit_eV_per_atom": -0.862, "band_gap_with_spin_orbit_eV": 1.66, "least_direct_gap_with_spin_orbit_eV": 1.66, "dimensions_of_bonding": 3, "is_polar": true, "nearest_neighbours_Å": {"Sb–S": 2.42, "Ca–S": 2.82}, "neighbours": {"Ca1": "6 S (2 at 2.83, 2 at 2.88 and 2 at 2.91 Å)", "Ca2": "8 S at 2.82 to 3.10 Å [CaS₈ triangular dodecahedron]", "Sb1": "5 S (3 at 2.46 to 2.63 and 2 at 2.96 to 3.26 Å) [1 more S at 3.59 Å]", "Sb2": "4 S at 2.42 to 2.76 Å [SbS₄, all to one side, with angles of 81 to 173°]", "S1 and S2": "2 Sb at 2.46 to 2.76 Å and 2 Ca at 2.82 to 3.10 Å", "S3": "2 Sb at 2.46 and 2.96 Å and 2 Ca at 2.83 and 3.03 Å", "S4": "3 Sb (1 at 2.42, 1 at 2.63 and 1 at 3.26 Å) and 1 Ca at 2.89 Å"}, "shortest_distances_of_other_pairs_Å": {"Ca–Sb": 3.73, "Sb–Sb": 3.76}, "lowest_mixture_of_other_formulas": [{"formula": "Sb2S3", "space_group": "Pnma", "share_of_atoms": 0.714, "formation_energy_eV_per_atom": -0.319, "structure_is_from": "the Materials Project"}, {"formula": "CaS", "space_group": "Fm-3m", "share_of_atoms": 0.286, "formation_energy_eV_per_atom": -2.485, "structure_is_from": "the Materials Project"}], "energy_above_that_mixture_meV_per_atom": 69}, "notes_on_the_results": {"notes": ["DFT reaches this structure both by itself and after a learned potential has taken the relaxation's first steps. No distortion of lower symmetry was looked for, except any that an order of spins or orbitals brings, so the crystal may be unstable against one.", "The crystal's relaxation began in space group P1 with 14 atoms in the primitive cell, and ended within 0.03 Å of the higher symmetry of space group C2.", "Through its 6 S, Ca1 shares edges with 2 Ca, and corners with 2 Ca (Ca–S–Ca 138°) and 12 Sb. Through its 8 S, Ca2 shares faces with 4 Sb, edges with 2 Ca, and corners with 2 Ca and 6 Sb. Through its 5 S, Sb1 shares a face with 1 Ca, edges with 3 Sb, and corners with 5 Ca and 1 Sb (Sb–S–Sb 97°). Through its 4 S, Sb2 shares a face with 1 Ca, edges with 2 Sb, and corners with 4 Ca and 1 Sb (Sb–S–Sb 97°).", "No moments survive from a start with parallel spins.", "The band gap is direct, at the zone-boundary point k = (0.5, 0.5, −0.5). Here k is in the reciprocal axes of the conventional cell."], "on_the_method": {"known_error": "On compounds with a large volume per atom in our tests, it missed measured formation enthalpies by 0.06 eV per atom and volumes by 1.7% on average. Its competing phases and elements may have used any of our builds. Put on one zero, their energies agreed within 0.13 meV per atom in nine of ten, but about one magnetic run in fifty ended in another state."}}, "run_times": {"relaxation_and_ground_state": ["The learned potential PET-MAD, first guess at the structure, which DFT may not use (14 atoms): 14 s on 4 vCPUs (AMD EPYC).", "r²SCAN+rVV10 single point, 2 runs (14 atoms, 3×3×3 k-mesh, spin-polarised): 10 to 11 s each on 16 vCPUs (AMD EPYC).", "r²SCAN+rVV10 single point (14 atoms, 3×3×3 k-mesh): 14 s on 4 vCPUs (AMD EPYC).", "r²SCAN+rVV10 relaxation, 3 runs (14 atoms): from 13 s (3×3×3 k-mesh, 9 steps) to 28 s (3×3×3 k-mesh, 14 steps) on 16 vCPUs (AMD EPYC), summing to 57 s.", "r²SCAN+rVV10 single point with band energies, 2 runs (14 atoms, 3×3×3 k-mesh): 10 s (bands at 48 k-points) and 21 s (bands at 126 k-points) on 16 vCPUs (AMD EPYC).", "r²SCAN+rVV10+SOC single point with band energies (14 atoms, 3×3×3 k-mesh, bands at 10 k-points): 17 s on 16 vCPUs (AMD EPYC).", "Together these used 35 vCPU-minutes."]}}